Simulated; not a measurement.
{"formula": "K4ReO5", "space_group": "I4", "property": "electric field gradients and quadrupole couplings", "method": {"name": "r²SCAN", "program": "dft", "known_error": "In our tests on 74 crystals, none a known magnet or with a U, 83 quadrupole couplings lay typically 10% from the measured ones, but small ones can be far off, and in four salts with nearly degenerate d orbitals Fe's Mössbauer splittings were mostly 1.6 to 3 times too large."}, "notes": ["The gradients are for atoms at rest. Vzz is the tensor's principal value of largest size. A coupling is the size of eQVzz/h, for the isotope's tabulated quadrupole moment Q (Stone, IAEA, INDC(NDS)-0833, 2021). A site's number counts its element's sites in the structure's order. The gradients are calculated with harder PAW data than usual, which can change the gradients at elements other than Re by about a tenth.", "Spin–orbit coupling is left out, which can move the gradients at and beside Re. In our tests it moved some heavy elements' by next to nothing, and Bi's in Bi₂Se₃ by over half.", "The gradients are those of the magnetic state, whose order, uneven filling of the orbitals or slight distortion can give a site a gradient or an asymmetry that the structure's symmetry forbids. Where it makes a site's atoms differ, the largest is given. An NQR line leaves out the hyperfine field of that order, which would split it.", "The remaining notes are on the crystal's structure and ground state.", "The magnetic orders were compared without spin–orbit coupling, which is strong on Re, and can change which is lowest.", "r²SCAN can choose the wrong magnetic order, or give one to a crystal that really has none."], "caution": "The crystal's structure or ground state is in some doubt; see the notes after the results.", "values": {"sites": {"K": {"Vzz_1e21_V_per_m2": -3.27, "asymmetry": 0.5, "isotope": "39K", "quadrupole_coupling_size_MHz": 4.76, "highest_NQR_line_MHz": 2.48}, "Re": {"Vzz_1e21_V_per_m2": 70.7, "asymmetry": 0.0, "Vzz_axis": "along c (towards a neighbouring O)", "isotope": "187Re", "quadrupole_coupling_size_MHz": 3316, "highest_NQR_line_MHz": 995}, "O1": {"Vzz_1e21_V_per_m2": 4.08, "asymmetry": 0.0, "isotope": "17O", "quadrupole_coupling_size_MHz": 2.52, "highest_NQR_line_MHz": 0.757}, "O2": {"Vzz_1e21_V_per_m2": -8.84, "asymmetry": 0.71, "isotope": "17O", "quadrupole_coupling_size_MHz": 5.47, "highest_NQR_line_MHz": 1.52}}}, "structure": {"cell": {"a": 7.892, "c": 5.659}, "sites": [["K", "8c", 0.0945, 0.3018, 0], ["Re", "2a", 0, 0, 0.4541], ["O", "2a", 0, 0, 0.1428], ["O", "8c", 0.0742, 0.2208, 0.5418]], "relaxed_in": "r²SCAN", "starting_structure": "a calculated one from the Alexandria database"}, "ground_state": {"method": "r²SCAN", "program": "dft", "energy_above_hull_meV_per_atom": 50, "magnetic_order": "ferromagnetic"}, "notes_on_the_results": {"notes": ["By Löwdin's projections, Re's d orbitals hold 4.75 electrons, and dxy + dx²−y² − (dxz + dyz)/2 − dz² is +0.46, with z along the axis of Vzz. These counts move charge from anions to cations, so they compare only between sites with like neighbours, and to about 0.03 electron. A positive imbalance makes Vzz more positive, but uneven p orbitals, which aren't counted, often outweigh it.", "The remaining notes are on the crystal's structure and ground state.", "Without a U, the gap in r²SCAN of a compound with moments on an open d shell can be several times too narrow."]}, "run_times": {"this_property": ["r²SCAN single point with electric field gradients (10 atoms, 256 k-points, spin-polarised, 800 eV cutoff): 2.3 min on 4 vCPUs (Intel Xeon).", "r²SCAN single point (10 atoms, 256 k-points, spin-polarised): 77 s on 4 vCPUs (Intel Xeon).", "Together these used 14 vCPU-minutes."]}}